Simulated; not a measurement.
{"formula": "La2Sn2O7", "space_group": "Fd-3m", "property": "vacancy", "of": {"defect": "Sn vacancy", "charge": 0}, "method": {"name": "r²SCAN supercell, relaxed in a fixed cell", "program": "dft", "known_error": "In 25 pure metals the vacancy's energy was 0.3 eV from the measured one on average and up to 1.1 eV off, and five vacancies other than O's in compounds with a gap were 0.2 to 1.1 eV too low; no alloy or metallic compound was checked, and of magnetic compounds only two oxides, whose O vacancies were 0.3 and 0.9 eV too high."}, "notes": ["Those differ slightly, which adds to the error of any difference between the runs, and can by itself fail a check.", "It is in a supercell of 88 atoms that repeats every 10.7 Å.", "In the compound the chemical potential of Sn is at most its element's, and wherever it is lower, the vacancy costs less by as much.", "Only the neutral defect was calculated, though in a crystal with a gap a charged one may cost less.", "The values leave out spin–orbit coupling.", "The remaining notes are on the crystal's structure and ground state.", "The gap in r²SCAN is typically 20 to 30% too narrow, by our tests."], "caution": "Some of these results are doubtful; see the notes after them.", "values": {"formation_energy_with_its_atom_put_in_its_element_eV": 11.45, "the_same_with_no_atom_moved_eV": 13.48, "element_as": "grey Sn (space group Fd-3m)", "change_of_net_moment_muB": 2.0}, "structure": {"origin_choice": 2, "cell": {"a": 10.728}, "sites": [["La", "16c", 0, 0, 0], ["Sn", "16d", 0.5, 0.5, 0.5], ["O", "8a", 0.125, 0.125, 0.125], ["O", "48f", 0.4201, 0.125, 0.125]], "relaxed_in": "r²SCAN", "starting_structure": "a calculated one from the Materials Project"}, "ground_state": {"method": "r²SCAN", "program": "dft", "energy_above_hull_meV_per_atom": 0, "magnetic_order": "none"}, "notes_on_the_results": {"notes": ["Relaxing moves the nearest atoms: 6 O by between 0.29 Å inwards and 0.43 Å outwards. That counts only the distance from the site, and the whole move is up to 0.94 Å. The distances that shorten by 0.4 Å or more, to under 3.6 Å, are 1 O–O from 3.11 to 1.32 Å and 2 O–Sn from 4.01 to 3.20 Å.", "The crystal's gap in r²SCAN is 3.52 eV, and the vacancy leaves 1.0 electrons in it, about 0.4 eV above the valence band, and 1.0 empty states in it, about 1.1 eV above the valence band, and 1.0 empty states in it, about 1.7 eV above the valence band. Further filled levels lie up to about 0.2 eV above the valence band.", "Many real oxides, nitrides and halides trap a hole on one or two anions beside a cation's vacancy, and a functional without exact exchange tends to spread it. So such a vacancy's empty levels may lie much deeper in the gap, and nothing here shows that it is a shallow acceptor.", "A learned potential (PET-OMat) gave DFT its first guess. It also pushed the atoms around this vacancy to look for other minima, and the lowest that it reached in that way led DFT to the form that counts. Such a search can miss a still lower one. Four further starting structures for DFT had a new bond or two between the vacancy's anions. Those gave no clearly lower form. Also relaxed: the same site from a starting structure with bonded anions, 0.19 eV higher (its largest move is O's 0.85 Å, its shortest new contact is O–O at 1.24 Å and its highest filled level lies about 0.7 eV above the valence band); the same site from a starting structure with bonded anions, 1.02 eV higher (its largest move is O's 1.30 Å, its shortest new contact is O–O at 1.47 Å and its highest filled level lies about 1.0 eV above the valence band); the same site from the undistorted crystal, 1.06 eV higher (its largest move is O's 0.26 Å and its highest filled level lies about 0.6 eV above the valence band); the same site from a starting structure with bonded anions, 1.32 eV higher."]}, "run_times": {"this_property": ["The learned potential PET-OMat, relaxations of a supercell with a vacancy (87 atoms, 1 defect position): 80 s on 16 vCPUs (AMD EPYC).", "r²SCAN relaxation in a fixed cell, 11 runs (4 k-points): from 26 s (87 atoms, 6 steps) to 3.4 min (87 atoms, spin-polarised, 13 steps) on 16 vCPUs (Intel Xeon), summing to 18 min.", "r²SCAN single point, 18 runs (87 atoms, spin-polarised): from 21 s (4 k-points) to 4.7 min (3×3×3 k-mesh) on 16 vCPUs (Intel Xeon), summing to 20 min.", "r²SCAN single point, 2 runs (22 atoms): 12 s (16 k-points) and 20 s (108 k-points) on 4 vCPUs (Intel Xeon).", "r²SCAN single point, 2 runs (87 atoms, 4 k-points, spin-polarised): 4.3 to 5.9 min each on 16 vCPUs (Intel Xeon).", "Together these used 13 vCPU-hours.", "Its runs, timed or not, include those on the perfect crystal, but not any shared ones behind its element's energy."]}}